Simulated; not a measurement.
{"formula": "LuNiBC", "space_group": "P4/nmm", "property": "electric field gradients and quadrupole couplings", "method": {"name": "r²SCAN", "program": "our DFT code", "known_error": "In our tests on 74 crystals, 83 quadrupole couplings of various elements lay typically 10% from the measured ones, and within 25% four times in five, though small ones can be far off."}, "notes": ["The gradients are for atoms at rest. Vzz is the tensor's principal value of largest size. A coupling is the size of eQVzz/h, for the isotope's tabulated quadrupole moment Q (Stone, IAEA, INDC(NDS)-0833, 2021).", "Spin–orbit coupling is left out, which can move the gradients at and beside Lu. In our tests it moved some heavy elements' by next to nothing, and Bi's in Bi₂Se₃ by over half.", "The gradient at Ni is less sure than the known error says. In our repeats of gradients over 0.3 × 10²¹ V/m² that passed our other checks, our DFT code's and VASP's sizes differed by over a quarter at 17 of 48 sites of Ni and 12 of 44 of Ir, against 4% of all others."], "caution": "Some of these results are doubtful; see the notes after them.", "structure": {"origin_choice": 2, "cell": {"a": 3.476, "c": 7.515}, "sites": [["Lu", "2c", 0.25, 0.25, 0.3394], ["Ni", "2a", 0.75, 0.25, 0], ["B", "2c", 0.25, 0.25, 0.8495], ["C", "2c", 0.25, 0.25, 0.6511]], "relaxed_in": "r²SCAN", "starting_structure": "a calculated one from the Materials Project"}, "values": {"sites": {"Lu": {"Vzz_1e21_V_per_m2": 9.1, "asymmetry": 0.0, "isotope": "175Lu", "quadrupole_coupling_size_MHz": 768, "highest_NQR_line_MHz": 165}, "Ni": {"Vzz_1e21_V_per_m2": 4.21, "asymmetry": 0.0, "isotope": "61Ni", "quadrupole_coupling_size_MHz": 16.5, "highest_NQR_line_MHz": 8.25}, "B": {"Vzz_1e21_V_per_m2": -1.61, "asymmetry": 0.0, "Vzz_axis": "along c (towards a neighbouring C)", "isotope": "11B", "quadrupole_coupling_size_MHz": 1.58, "highest_NQR_line_MHz": 0.791}, "C": {"Vzz_1e21_V_per_m2": -1.54, "asymmetry": 0.0}}}, "ground_state": {"method": "r²SCAN", "program": "our DFT code", "energy_above_hull_meV_per_atom": 0, "magnetic_order": "none"}, "notes_on_the_results": {"notes": ["By Löwdin's projections, B's p orbital along the axis of Vzz holds 0.98 electrons, and the two across it 0.85 each on average. These counts move charge from anions to cations, so they compare only between sites with like neighbours, and to about 0.03 electron. In our tests an imbalance of under 0.2 electron followed the gradient poorly.", "At Lu, Ni and C, a coarser mesh of k-points may change the gradient by up to a quarter, or by 0.04 × 10²¹ V/m² where it is small."]}, "run_times": {"this_property": ["Our DFT code, r²SCAN single point with electric field gradients (8 atoms, 4,536 k-points): 17 s on 16 vCPUs (AMD EPYC).", "Our DFT code, r²SCAN single point with electric field gradients (8 atoms, 1,944 k-points): 35 s on 4 vCPUs (AMD EPYC).", "Our DFT code, r²SCAN single point (8 atoms, 968 k-points): 23 s on 4 vCPUs (AMD EPYC).", "Together these used 8.4 vCPU-minutes."]}}